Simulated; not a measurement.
{"material": "amorphous SiO₂/largely crystalline HfO₂ with an oxide layer of Lu, at 3.6×10¹⁴ cations/cm²", "family": "thinner and thicker dipole layers between amorphous silica and largely crystalline hafnia", "design": {"dopant": "Lu", "codopant": null, "share": 50, "cations": 4}, "added_cations_1e14_per_cm2": {"Lu": 3.63}, "method": "Learned potentials made this structure. NEP89 quenched the two films, and PET-MAD relaxed them, and then, with every mass set to 25 u, melted the middle of the stack at 5000 K, held it at 3200 K for 4.5 ps, cooled it to 1400 K in 9 ps and then to 100 K, and relaxed it. r²SCAN at 500 eV (PAW, Γ point, dipole correction) then relaxed it for up to 12 steps, towards 0.12 eV/Å. Atoms tagged 0 stayed where the potentials put them, and those tagged 2 moved as one body. The undoped stacks' and crystalline oxides' values were calculated beforehand in the DFT code, with the same PAW files. A threshold shift is the vacuum step of a blank, which is the same stack with a layer of HfO₂, less this stack's. The blank's layer has as many cations as this one. What HSE06 adds to the blank is taken from a blank with eight. No cell was tested for whether bonds still join the silica to the hafnia.", "check_against_measurements": "At this dose the method failed its check. With La, Al and Y, mean shifts from the blank were 0.165 V off, where predicting no shift gives 0.166, though the three came out in the measured order. From the stack with no layer, which wasn't the check's zero, they were 0.05 V off. The measured values were interpolated or scaled from other doses, and the other elements and quantities are unchecked at this one. No measured shift was compared for Lu.", "limits": "There is no silicon channel, gate metal or fixed charge, and the layer was put at the interface by hand. The potentials have no explicit long-range electrostatics. PET-MAD's energies favour large dipoles more than r²SCAN's do, so it probably exaggerates differences between layers. The slab's free faces can set its gap. The melt's height is fixed by an assumed volume for each oxide, which the added thickness mostly repeats.", "note": "This is one small glass. Its step scatters from glass to glass by 0.6 to 1.2 V, depending on the layer, so only the mean of many is a prediction. A state's shares are as the DFT code divides it among the atoms, and another division would give other shares.", "zero_of_the_shifts": "The blank only adds HfO₂ to HfO₂, which should shift nothing, yet its vacuum step lies 0.21 ± 0.05 V from that of the stack with no layer, for an unknown cause. So the zero of these shifts is unsure by about that much, and those from the blank were mostly more negative than the measured ones. This layer's mean shift is negative from the blank and positive from the stack with no layer, so the calculation doesn't show which way it moves a threshold.", "threshold_shift_of_all_cells_V": {"mean": -0.047, "standard_error": 0.087, "cells": 128, "mean_from_the_stack_with_no_layer": 0.166}, "r2SCAN": {"vacuum_step_hafnia_less_silica_eV": -1.758, "slab_gap_eV": 3.77, "highest_filled_state_shares": {"O": 0.92, "Si": 0.04, "Hf": 0.0, "Lu": 0.04}, "lowest_empty_state_shares": {"O": 0.4, "Si": 0.01, "Hf": 0.59, "Lu": 0.0}, "threshold_shift_V": 0.12, "largest_force_left_eV_per_angstrom": 0.126, "dopants": {"Lu": {"effective_coordination_number": 4.97, "oxygen_bond_angstrom": 2.202, "share_of_its_oxygens_on_Si": 0.58, "share_of_its_oxygens_on_Hf": 0.58}}, "Si_O_Si_bridges": 42, "oxygens_on_one_Si": 13, "O_O_bonds": 0}, "HSE06_on_that_structure": {"vacuum_step_hafnia_less_silica_eV": -1.911, "slab_gap_eV": 4.905}, "structure_from_the_learned_potentials": {"cell_angstrom": [10.5, 10.5, 28.0], "elements": "O O Si O Si O Si O O O O Si O Si O O Si O O O O O O Si O O O O Si O O O Si Si Si O O Si O O Si O Si O O Si Si O O Si O Si Si O Si Si O O O O O O O O O O O Si O O Si Si O O Hf Hf O O O Hf Hf O O O O Hf Hf O Hf O Hf Hf O O O O O O O Hf Hf O O O O O O O O O Hf Hf O O O Hf Hf O O Hf O Hf O O O O Hf O Hf Hf O Hf Hf O O O O O Hf O Hf O O O Lu Lu O O O Lu O O O Lu", "tags": "0000110011101101010100000011000010000101101100111010111101000110010010101112212211121221222121112122111121111221121212222122211122211222121212211111111111", "positions_angstrom": [[2.664, 7.051, 7.695], [5.564, 3.476, 8.166], [6.219, 0.589, 7.196], [2.446, 10.055, 9.106], [4.209, 4.46, 12.069], [5.487, 8.511, 11.881], [6.163, 3.412, 6.665], [1.375, 8.033, 5.662], [8.91, 1.52, 10.535], [6.686, 6.721, 10.28], [0.723, 5.878, 11.666], [8.824, 4.387, 7.484], [4.815, 6.014, 12.086], [1.86, 1.956, 16.399], [7.292, 1.156, 8.308], [9.294, 6.803, 10.068], [5.41, 6.345, 6.172], [4.088, 7.236, 9.966], [6.736, 7.254, 5.863], [0.173, 10.369, 10.152], [0.376, 8.959, 7.913], [8.032, 5.595, 8.163], [9.531, 3.603, 8.724], [0.558, 3.048, 8.746], [3.46, 4.846, 8.744], [6.916, 9.828, 6.461], [10.316, 3.143, 18.941], [1.557, 1.397, 14.741], [0.179, 8.973, 6.315], [4.008, 6.889, 5.478], [3.392, 2.081, 8.766], [5.607, 4.732, 5.848], [1.407, 5.49, 13.082], [7.649, 8.38, 6.654], [3.836, 6.4, 8.622], [9.908, 4.815, 6.343], [5.872, 1.86, 6.199], [10.467, 1.299, 10.811], [5.21, 6.528, 7.771], [1.059, 8.027, 10.319], [0.103, 1.106, 13.887], [7.77, 8.082, 8.264], [5.312, 7.139, 11.036], [9.731, 7.856, 12.447], [9.162, 8.438, 6.016], [3.307, 0.58, 8.144], [7.93, 6.804, 9.234], [6.662, 2.408, 10.894], [0.324, 4.613, 13.93], [0.934, 4.253, 6.237], [2.706, 4.592, 12.681], [4.21, 3.451, 9.03], [7.378, 1.298, 9.99], [5.122, 3.706, 13.115], [1.036, 9.308, 9.344], [6.314, 9.921, 11.985], [0.987, 2.714, 5.616], [4.293, 3.672, 10.652], [1.383, 4.032, 7.767], [1.86, 5.415, 5.604], [4.829, 0.07, 7.892], [0.843, 2.592, 10.268], [0.463, 1.172, 12.341], [2.594, 0.757, 6.689], [7.766, 3.491, 6.684], [1.857, 6.768, 14.0], [0.278, 0.039, 5.808], [2.464, 6.873, 6.075], [4.978, 8.038, 16.745], [0.528, 1.597, 7.997], [10.424, 7.197, 11.171], [1.073, 1.298, 6.468], [7.539, 7.251, 15.332], [1.19, 0.686, 17.274], [9.829, 1.463, 17.924], [2.516, 8.414, 22.101], [1.045, 8.417, 20.708], [8.456, 2.921, 17.177], [9.016, 8.425, 20.501], [2.518, 1.412, 22.101], [6.524, 6.675, 16.849], [7.305, 8.204, 18.03], [3.409, 1.066, 16.313], [1.37, 10.166, 22.522], [9.349, 2.079, 14.161], [2.517, 4.91, 22.099], [10.433, 3.164, 20.986], [3.298, 9.354, 14.545], [7.77, 4.916, 22.086], [3.815, 6.663, 22.471], [5.18, 6.665, 20.996], [9.249, 8.643, 18.297], [3.814, 10.163, 22.476], [5.739, 2.121, 15.04], [8.385, 10.474, 17.386], [7.578, 9.852, 12.958], [9.016, 1.415, 20.503], [5.2, 4.97, 16.553], [1.048, 4.913, 20.703], [5.178, 10.164, 20.998], [3.709, 4.921, 18.091], [7.615, 3.999, 14.872], [4.733, 10.023, 18.685], [7.386, 5.14, 17.817], [3.762, 8.418, 20.515], [2.441, 8.215, 16.823], [2.685, 5.637, 16.427], [4.892, 3.325, 18.836], [2.695, 2.988, 17.519], [6.292, 8.416, 20.702], [5.181, 3.164, 20.995], [9.6, 3.818, 15.201], [5.959, 1.463, 17.509], [6.294, 1.413, 20.709], [6.752, 10.35, 10.489], [10.435, 6.665, 20.984], [3.742, 8.092, 18.403], [9.067, 6.668, 22.454], [6.624, 10.162, 22.52], [7.769, 8.416, 22.087], [9.02, 4.917, 20.5], [4.599, 0.438, 14.618], [1.37, 3.165, 22.522], [9.065, 10.167, 22.464], [3.766, 1.411, 20.515], [2.374, 6.513, 18.747], [9.18, 4.731, 18.378], [10.088, 6.677, 18.791], [7.772, 1.414, 22.091], [10.432, 10.167, 20.988], [3.814, 3.16, 22.471], [4.118, 1.578, 18.282], [6.424, 9.969, 17.273], [6.294, 4.916, 20.701], [6.625, 3.168, 22.516], [1.372, 6.662, 22.517], [4.962, 6.539, 18.804], [9.065, 3.166, 22.457], [1.07, 6.63, 17.17], [3.766, 4.911, 20.515], [6.526, 3.327, 16.416], [1.048, 1.416, 20.706], [6.626, 6.666, 22.515], [6.064, 9.964, 15.39], [1.462, 9.714, 15.673], [8.72, 8.573, 14.041], [10.288, 10.178, 18.96], [0.364, 2.71, 16.413], [5.357, 0.567, 12.742], [3.557, 7.268, 15.047], [10.257, 10.104, 14.44], [10.387, 8.279, 16.654], [10.124, 5.26, 16.666], [6.707, 2.503, 13.03]]}, "structure_after_r2SCAN": {"cell_angstrom": [10.5, 10.5, 28.0], "elements": "O O Si O Si O Si O O O O Si O Si O O Si O O O O O O Si O O O O Si O O O Si Si Si O O Si O O Si O Si O O Si Si O O Si O Si Si O Si Si O O O O O O O O O O O Si O O Si Si O O Hf Hf O O O Hf Hf O O O O Hf Hf O Hf O Hf Hf O O O O O O O Hf Hf O O O O O O O O O Hf Hf O O O Hf Hf O O Hf O Hf O O O O Hf O Hf Hf O Hf Hf O O O O O Hf O Hf O O O Lu Lu O O O Lu O O O Lu", "tags": "0000110011101101010100000011000010000101101100111010111101000110010010101112212211121221222121112122111121111221121212222122211122211222121212211111111111", "positions_angstrom": [[2.664, 7.051, 7.695], [5.564, 3.476, 8.166], [6.219, 0.589, 7.196], [2.446, 10.055, 9.106], [4.322, 4.397, 12.1], [5.628, 8.409, 11.771], [6.163, 3.412, 6.665], [1.375, 8.033, 5.662], [8.918, 1.585, 10.687], [6.767, 6.592, 10.268], [1.014, 5.803, 11.539], [8.824, 4.387, 7.484], [4.928, 5.971, 12.164], [2.134, 1.159, 16.049], [7.292, 1.156, 8.308], [9.402, 6.766, 9.995], [5.41, 6.345, 6.172], [4.122, 7.135, 10.016], [6.736, 7.254, 5.863], [-0.02, 10.374, 9.918], [0.376, 8.959, 7.913], [8.032, 5.595, 8.163], [9.531, 3.603, 8.724], [0.558, 3.048, 8.746], [3.46, 4.846, 8.744], [6.916, 9.828, 6.461], [10.627, 2.303, 18.567], [1.983, 0.725, 14.378], [0.179, 8.973, 6.315], [4.008, 6.889, 5.478], [3.392, 2.081, 8.766], [5.607, 4.732, 5.848], [1.384, 5.314, 13.045], [7.649, 8.38, 6.654], [3.836, 6.4, 8.622], [9.908, 4.815, 6.343], [5.872, 1.86, 6.199], [10.494, 1.236, 10.743], [5.21, 6.528, 7.771], [1.083, 8.095, 10.382], [0.474, 0.535, 13.593], [7.77, 8.082, 8.264], [5.402, 7.032, 11.006], [9.834, 7.403, 12.492], [9.162, 8.438, 6.016], [3.307, 0.58, 8.144], [7.996, 6.797, 9.216], [6.558, 2.262, 10.785], [0.336, 4.225, 13.592], [0.934, 4.253, 6.237], [2.909, 4.695, 12.89], [4.21, 3.451, 9.03], [7.447, 1.236, 9.96], [5.235, 3.652, 13.143], [1.017, 9.322, 9.33], [6.614, 9.697, 11.828], [0.987, 2.714, 5.616], [4.283, 3.682, 10.671], [1.383, 4.032, 7.767], [1.86, 5.415, 5.604], [4.829, 0.07, 7.892], [0.844, 2.575, 10.261], [0.829, 0.803, 12.065], [2.594, 0.757, 6.689], [7.766, 3.491, 6.684], [1.691, 6.461, 14.233], [0.278, 0.039, 5.808], [2.464, 6.873, 6.075], [5.212, 7.219, 16.33], [0.528, 1.597, 7.997], [10.543, 7.062, 11.118], [1.073, 1.298, 6.468], [7.749, 6.581, 15.089], [1.419, -0.131, 16.835], [10.113, 0.644, 17.505], [2.816, 7.585, 21.723], [1.346, 7.588, 20.33], [8.756, 2.146, 16.845], [9.317, 7.596, 20.122], [2.818, 0.583, 21.722], [6.776, 5.877, 16.574], [7.554, 7.418, 17.746], [3.69, 0.171, 16.056], [1.671, 9.336, 22.144], [9.701, 1.477, 13.851], [2.817, 4.081, 21.72], [10.734, 2.334, 20.607], [3.654, 8.575, 14.159], [8.071, 4.086, 21.707], [4.115, 5.834, 22.093], [5.48, 5.835, 20.617], [9.523, 7.824, 17.92], [4.114, 9.334, 22.098], [5.797, 1.55, 14.858], [8.675, 9.636, 16.915], [7.874, 9.474, 12.75], [9.317, 0.585, 20.125], [5.49, 4.208, 16.26], [1.349, 4.084, 20.324], [5.478, 9.335, 20.62], [3.968, 4.125, 17.67], [7.812, 3.298, 14.663], [5.042, 9.198, 18.336], [7.714, 4.346, 17.505], [4.063, 7.589, 20.137], [2.675, 7.564, 16.599], [3.025, 4.902, 15.974], [5.223, 2.523, 18.408], [3.0, 2.18, 17.133], [6.593, 7.586, 20.324], [5.481, 2.334, 20.617], [9.805, 3.144, 14.889], [6.293, 0.618, 17.21], [6.595, 0.583, 20.33], [7.03, 10.196, 10.363], [10.736, 5.836, 20.606], [4.014, 7.287, 18.032], [9.368, 5.838, 22.075], [6.924, 9.333, 22.142], [8.07, 7.587, 21.709], [9.321, 4.087, 20.122], [4.844, -0.26, 14.349], [1.67, 2.335, 22.144], [9.366, 9.338, 22.085], [4.067, 0.582, 20.136], [2.658, 5.669, 18.301], [9.526, 3.932, 18.029], [10.406, 5.9, 18.406], [8.072, 0.584, 21.713], [10.732, 9.338, 20.61], [4.115, 2.331, 22.093], [4.425, 0.744, 17.932], [6.711, 9.142, 16.909], [6.595, 4.086, 20.323], [6.926, 2.339, 22.138], [1.673, 5.833, 22.138], [5.257, 5.733, 18.435], [9.365, 2.337, 22.078], [1.373, 5.912, 16.666], [4.067, 4.081, 20.137], [6.769, 2.56, 16.284], [1.349, 0.586, 20.328], [6.926, 5.837, 22.137], [6.373, 9.27, 15.022], [1.756, 8.834, 15.194], [8.819, 8.188, 14.049], [10.549, 9.369, 18.58], [0.649, 1.946, 16.027], [5.622, 0.3, 12.569], [3.888, 6.435, 14.548], [10.569, 9.556, 14.104], [10.575, 7.528, 16.236], [10.464, 4.47, 16.337], [6.692, 2.276, 12.93]]}, "run_times": ["melt and quench of 2 cells with the learned potential PET-MAD, 64 runs (154 atoms): 1,735 to 4,875 s each on 4 vCPUs (AMD EPYC, Intel Xeon).", "r²SCAN relaxation, 128 runs (154 atoms): 93 to 988 s each on 16 vCPUs (AMD EPYC, Intel Xeon).", "HSE06 single point, 4 runs (154 atoms): 385 to 633 s each on 16 vCPUs (AMD EPYC, Intel Xeon)."]}